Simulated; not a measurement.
{"formula": "FePd4Zn3", "space_group": "P4/mmm", "property": "magnetic ground state among collinear orders", "method": {"name": "r²SCAN", "program": "dft", "known_error": "On metals of V to Ni other than oxides and halides in our tests, it told rightly whether a magnet has a net moment or is an antiferromagnet in 82 of 96, made strong magnets' net moments 14% too large on average, and gave moments to 13 of 22 that have no magnetic order. Its competing phases and elements may have used any of our builds. Put on one zero, their energies agreed within 0.13 meV per atom in nine of ten, but about one magnetic run in fifty ended in another state."}, "notes": ["The moments are spins alone, and a site's is that within a sphere whose radius is about 0.4 of its atom's shortest bond.", "A label such as Pd1 counts that element's sites, in the structure's order.", "r²SCAN puts the magnetic metals Cr, Fe and Co too low in energy beside many of their compounds, so one that has been made can seem unstable, most of all where that element is among its competing phases.", "Plain r²SCAN's moments in the antiferromagnetic metals that we tested were about right where the measured ones are large, but 1 to 2 μB too high where those are about 2 μB or less. Plain r²SCAN also gives moments, small or large, to many metals that have no magnetic order."], "caution": "Some of these results are doubtful; see the notes after them.", "structure": {"cell": {"a": 2.843, "c": 13.744}, "sites": [["Fe", "1a", 0, 0, 0], ["Pd", "2h", 0.5, 0.5, 0.1267], ["Pd", "2h", 0.5, 0.5, 0.3757], ["Zn", "1b", 0, 0, 0.5], ["Zn", "2g", 0, 0, 0.2511]], "relaxed_in": "r²SCAN", "starting_structure": "a calculated one from the Alexandria database"}, "values": {"magnetic_order": "antiferromagnetic", "kind_of_order_is_decided_in_this_method": true, "net_moment_μB_per_formula_unit": 0.0, "site_moments_μB": {"Fe": [3.36, -3.36], "Pd1": [0.19, -0.19]}, "list_of_orders": [{"order": "spins opposed in none of the Fe–Fe pairs at 2.84 Å and half at 13.74 Å", "energy_meV_per_magnetic_atom": -12.8}, {"order": "parallel spins", "energy_meV_per_magnetic_atom": 0}, {"order": "the ground state's order (spins opposed in none of the Fe–Fe pairs at 2.84 Å and all at 13.74 Å)", "energy_meV_per_magnetic_atom": 37}, {"order": "spins opposed in 1/4 of the Fe–Fe pairs at 2.84 Å and all at 13.74 Å", "energy_meV_per_magnetic_atom": 53}, {"order": "spins opposed in all of the Fe–Fe pairs at 2.84 Å and all at 13.74 Å", "energy_meV_per_magnetic_atom": 107}]}, "ground_state": {"method": "r²SCAN", "program": "dft", "energy_above_hull_meV_per_atom": 18}, "notes_on_the_results": {"notes": ["By their coarse meshes of k-points, the list's energies can be several meV off.", "Spins are parallel out to 12.72 Å, and opposed in all of the Fe–Fe pairs at 13.74 Å and in all at 14.04 Å. The spins form alternating (001) layers, 13.7 Å apart.", "This is the lowest state found from ten collinear starts. The list's distances and energies, per Fe, are from rougher runs with fewer k-points, on the structure relaxed from parallel spins. With the full k-points, and relaxed only where that promised a gain, this state lies 4.1 meV per Fe below parallel spins. Relaxing this order promised next to no gain, so its structure is the one to which the parallel start relaxed. The order that is lowest in the list ends 0.1 meV per Fe above this one. The list leaves out further states, from +85 up."]}}